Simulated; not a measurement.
{"formula": "La3RhPdPtSn3", "space_group": "P-6", "property": "orbital make-up of the electronic states", "method": {"name": "r²SCAN, with Löwdin's projections of the states", "program": "our DFT code", "known_error": "In our tests on 61 crystals, our DFT code and VASP agreed within 0.05 eV on a centre and 1 point on a share nine times in ten, but another choice of orbitals often changes a share by 10 to 60% of itself, and typically moves a centre by 0.1 eV, or by 0.3 for an early metal's d and 0.7 for a metal's p."}, "notes": ["Our DFT code projects the states on free atoms' orbitals, made orthogonal by Löwdin's method, and our own script averages over energy, so counts and shares are approximate.", "A shell's centre is the mean energy of the middle 80% of its filled states, over all its element's atoms, and its marks are the means around their 10% and 90% points. Its count includes its share of the bonds, so a formally empty shell has one too.", "Energies are from the Fermi level, and states are counted down to −12 eV, or −17 for La 5d, Sn 5s and Sn 5p. A shell may have gaps between its marks, so its centre is a mean and needn't be a level. Weight in a distant band can pull a mark far out, and the centre too.", "Densities of states are of both spins, and are converged to about 5%, except beside narrow peaks and in dips. Those at the Fermi level are averaged over about 0.1 eV, so beside a steep edge they take in its tail.", "The rest of the states lies in shells that aren't named, such as most elements' outer s, or in no orbital, as between the atoms. Most metals' empty p shells aren't projected on, so their neighbours' counts and shares take in part of that weight.", "The d shell of La is wide enough to take in part of the neighbours' states, so its weight in the filled states and at the Fermi level can be too high.", "The f shell of La is empty in the free atom, so its count is mixed in from other states, and its weight in the filled states and at the Fermi level depends much on the projection.", "These states are calculated without spin–orbit coupling, which would split Pt 5d and Sn 5p."], "values": {"filled_shells": {"La 5d": {"electrons_per_atom": 2.1, "centre_eV": -2.46, "lower_mark_eV": -6.0, "upper_mark_eV": -0.3}, "La 4f": {"electrons_per_atom": 0.2, "centre_eV": -1.85, "lower_mark_eV": -4.0, "upper_mark_eV": -0.3}, "Rh 4d": {"electrons_per_atom": 8.4, "centre_eV": -2.32, "lower_mark_eV": -3.8, "upper_mark_eV": -1.0}, "Pd 4d": {"electrons_per_atom": 9.2, "centre_eV": -3.28, "lower_mark_eV": -3.9, "upper_mark_eV": -2.4}, "Pt 5d": {"electrons_per_atom": 8.9, "centre_eV": -3.41, "lower_mark_eV": -4.1, "upper_mark_eV": -2.3}, "Sn 5s": {"electrons_per_atom": 1.3, "centre_eV": -7.44, "lower_mark_eV": -9.1, "upper_mark_eV": -3.5}, "Sn 5p": {"electrons_per_atom": 2.7, "centre_eV": -2.5, "lower_mark_eV": -5.2, "upper_mark_eV": -0.4}}, "states_at_the_fermi_level_per_eV_per_atom": 0.31, "mean_states_per_eV_per_atom_in_ranges_from_the_fermi_level": {"−1.5 to 0 eV": 0.63, "−0.3 to 0 eV": 0.49, "0 to 0.3 eV": 0.25, "0 to 1.5 eV": 0.51}, "shares_at_the_fermi_level_percent": {"La 5d": 39, "Sn 5p": 29, "Rh 4d": 8, "La 4f": 5, "Pt 5d": 4, "Pd 4d": 3, "Sn 5s": 1, "the rest": 10}, "states_at_the_fermi_level_per_eV_per_atom_of_its_element": {"La 5d": 0.37, "La 4f": 0.05, "Rh 4d": 0.23, "Pd 4d": 0.093, "Pt 5d": 0.12, "Sn 5s": 0.012, "Sn 5p": 0.27}}, "structure": {"cell": {"a": 7.665, "c": 4.186}, "sites": [["La", "3j", 0.4159, 0.0034, 0], ["Rh", "1a", 0, 0, 0], ["Pd", "1d", "1/3", "2/3", 0.5], ["Pt", "1f", "2/3", "1/3", 0.5], ["Sn", "3k", 0.0029, 0.7586, 0.5]], "relaxed_in": "r²SCAN", "starting_structure": "a calculated one from the Open Quantum Materials Database"}, "ground_state": {"method": "r²SCAN", "program": "our DFT code", "energy_above_hull_meV_per_atom": 0, "magnetic_order": "none"}, "notes_on_the_results": {"notes": ["Within 1.5 eV of the Fermi level the density of states, per eV and atom and averaged over about 0.1 eV, is highest (0.88) at −0.40 eV. It stays above half of that from −2.23 to −0.12 eV, which reaches beyond those 1.5 eV. Within 1.5 eV of the Fermi level it is lowest (0.24) at +0.25 eV."]}, "run_times": {"this_property": ["Our DFT code, r²SCAN single point with density of states (9 atoms, 324 k-points, 1,600-point k-mesh for the density of states): 35 s on 16 vCPUs (AMD EPYC)."]}}